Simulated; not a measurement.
{"formula": "Cu2VO5", "space_group": "Pnnm", "property": "altermagnetism and spin splitting", "method": {"name": "r²SCAN", "program": "dft", "known_error": "Its classing of a given order agreed with a second analysis for all 137 antiferromagnets in our tests, so it is as sure as the calculated order and structure."}, "notes": ["The remaining notes are on the crystal's structure and ground state.", "r²SCAN can choose the wrong magnetic order, or give one to a crystal that really has none."], "caution": "The crystal's structure or ground state is in some doubt; see the notes after the results.", "values": {"is_altermagnet": false, "largest_spin_moment_within_a_sphere_μB": 0.5, "best_other_order_less_best_altermagnet_meV_per_magnetic_atom": -43}, "structure": {"cell": {"a": 8.072, "b": 9.13, "c": 5.629}, "sites": [["Cu", "4e", 0, 0, 0.248], ["Cu", "4g", 0.3557, 0.1005, 0], ["V", "4g", 0.2685, 0.7449, 0], ["O", "4g", 0.1259, 0.07, 0], ["O", "4g", 0.3705, 0.5712, 0], ["O", "4g", 0.4069, 0.8947, 0], ["O", "8h", 0.1501, 0.7548, 0.2415]], "relaxed_in": "r²SCAN", "starting_structure": "a calculated one from the Alexandria database"}, "ground_state": {"method": "r²SCAN", "program": "dft", "energy_above_hull_meV_per_atom": 53, "magnetic_order": "antiferromagnetic"}, "notes_on_the_results": {"notes": ["In the calculated order, spins are opposed in all of the Cu2–Cu2 pairs at 2.97 Å. An element's sites are numbered as they come in the structure. The real crystal's pattern can be another.", "It isn't an altermagnet, since an inversion takes one spin's atoms to the other's, which makes the two spins' bands the same at every k-point. Of the orders that were searched, the best altermagnet lies 43 meV per magnetic atom higher. That compares the best order of each sort on the structure and k-points of the search's rougher runs, and so leaves out what each gains by relaxing.", "The remaining notes are on the crystal's structure and ground state.", "Without a U, the gap in r²SCAN of a compound with moments on an open d shell can be several times too narrow."]}}